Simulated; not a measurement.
{"formula": "Ni3IrZn", "space_group": "P2_1/c", "property": "Mössbauer parameters", "of": {"nucleus": "193Ir"}, "method": {"name": "r²SCAN", "program": "dft", "known_error": "These runs use the DFT code's usual PAW data, as the ground state did."}, "notes": ["The hyperfine field rests on the calculated magnetic order, leaves out its orbital and dipolar parts, which can be as large, and isn't given as a value. It has hardly been tested at this nucleus, and may be several times off.", "Spin–orbit coupling is left out, which can move the gradients at and beside Ir. In our tests it moved some heavy elements' by next to nothing, and Bi's in Bi₂Se₃ by over half.", "The gradients are those of the magnetic state, whose order, uneven filling of the orbitals or slight distortion can give a site a gradient or an asymmetry that the structure's symmetry forbids.", "The remaining notes are on the crystal's structure and ground state.", "r²SCAN can give a metal moments that are too large, or that the real one lacks, and can choose the wrong order."], "structure": {"cell": {"a": 5.698, "b": 7.228, "c": 8.066, "beta": 134.63}, "sites": [["Ni", "4e", 0.0093, 0.1256, 0.2544], ["Ni", "4e", 0.3988, 0.1236, 0.0459], ["Ni", "4e", 0.4008, 0.6241, 0.0499], ["Ir", "4e", 0.2003, 0.1244, 0.6549], ["Zn", "4e", 0.2027, 0.6248, 0.6566]], "relaxed_in": "r²SCAN", "starting_structure": "a calculated one from the Alexandria database"}, "values": {"sites": {"Ir": {"isomer_shift_mm_per_s": 0.78, "quadrupole_splitting_mm_per_s": 0.5, "Vzz_1e21_V_per_m2": 2.97, "asymmetry": 0.77, "Vzz_axis": "at 30° to its shortest bond (to Ni)", "contact_hyperfine_field_T": null}}}, "ground_state": {"method": "r²SCAN", "program": "dft", "energy_above_hull_meV_per_atom": 22, "magnetic_order": "ferromagnetic"}, "notes_on_the_results": {"notes": ["The parameters are for atoms at rest. Velocities are for the γ ray of 73 keV. The splitting has the sign of eQVzz, for the ground level's tabulated quadrupole moment Q of +751 mb (Stone, IAEA, INDC(NDS)-0833, 2021).", "At Ir the calculation gives a contact hyperfine field of −37.5 T, counted as positive along the crystal's net spin moment.", "By Löwdin's projections in the DFT code, Ir's d orbitals hold 8.16 electrons, and dxy + dx²−y² − (dxz + dyz)/2 − dz² is −0.02, with z along the axis of Vzz. These counts move charge from anions to cations, so they compare only between sites with like neighbours, and to about 0.03 electron. A positive imbalance makes Vzz more positive, but uneven p orbitals, which aren't counted, often outweigh it.", "The isomer shift is against Ir metal, from the density at the nucleus by a straight line that is fitted to the measured shifts of 7 sites. So few sites make the known error itself unsure, and five of them are complex ions, which we calculated in salts of our own choice."]}, "run_times": {"this_property": ["r²SCAN single point with electric field gradients (20 atoms, 768 k-points, spin-polarised): 4.3 min on 16 vCPUs (Intel Xeon).", "r²SCAN single point with electric field gradients on a coarser k-mesh as a check (20 atoms, 360 k-points, spin-polarised): 2.9 min on 16 vCPUs (Intel Xeon).", "r²SCAN single point (20 atoms, 360 k-points, spin-polarised): 2.6 min on 16 vCPUs (Intel Xeon).", "Together these used 2.6 vCPU-hours."]}}